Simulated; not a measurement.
{"formula": "Al2GeTe", "space_group": "I-42d", "property": "relaxed structure and formation energy", "method": {"name": "r²SCAN+rVV10", "program": "dft", "known_error": "On compounds with a large volume per atom in our tests, it missed measured formation enthalpies by 0.06 eV per atom and volumes by 1.7% on average. Its competing phases and elements may have used one too. Put on one zero, their energies agreed within 0.13 meV per atom in nine of ten, but about one magnetic run in fifty ended in another state."}, "notes": ["A learned potential took the relaxation's first steps, and DFT finished it. No distortion of lower symmetry was looked for, except any that an order of spins or orbitals brings, so the crystal may be unstable against one.", "The values with spin–orbit coupling rest on a further run, with no atom moved. All the others leave it out.", "The hull is built from a list of measured and predicted phases of these elements, in the same method. Most of those were relaxed by a learned potential and then loosely by DFT, which in a few left the potential's cell as it was.", "The formation energy is relative to fcc Al, diamond Ge and trigonal Te.", "Our list of phases has no other structure of this formula, so none was compared.", "The gap in r²SCAN+rVV10 is typically 20 to 30% too narrow, by our tests.", "With spin–orbit coupling a gap in r²SCAN+rVV10 is usually too narrow, so it needn't be nearer the real one than the gap without."], "structure": {"cell": {"a": 5.963, "c": 11.924}, "sites": [["Al", "8d", 0.207, 0.25, 0.125], ["Ge", "4a", 0, 0, 0], ["Te", "4b", 0, 0, 0.5]], "relaxed_in": "r²SCAN+rVV10", "before_relaxation": {"source": "a calculated one from the Alexandria database", "space_group": "I-42d", "cell": {"a": 6.032, "c": 12.07}, "sites": [["Al", "8d", 0.2075, 0.25, 0.125], ["Ge", "4a", 0, 0, 0], ["Te", "4b", 0, 0, 0.5]]}}, "values": {"formation_energy_eV_per_atom": -0.249, "energy_above_hull_meV_per_atom": 0, "cohesive_energy_eV_per_atom": 3.76, "band_gap_eV": 1.3, "gap_is_direct": true, "least_direct_gap_eV": 1.3, "density_g_per_cm3": 3.98, "volume_Å3_per_atom": 26.5, "magnetic_order": "none", "formation_energy_with_spin_orbit_eV_per_atom": -0.244, "band_gap_with_spin_orbit_eV": 1.15, "least_direct_gap_with_spin_orbit_eV": 1.15, "dimensions_of_bonding": 3, "is_polar": false, "nearest_neighbours_Å": {"Al–Ge": 2.44, "Al–Te": 2.74}, "neighbours": {"Al": "2 Ge at 2.44 Å (119° apart) and 2 Te at 2.74 Å", "Ge": "4 Al at 2.44 Å [tetrahedron, angles 105 to 112°]", "Te": "4 Al at 2.74 Å [TeAl₄ tetrahedron, angles 107 to 114°]"}, "shortest_distances_of_other_pairs_Å": {"Al–Al": 3.87}, "lowest_mixture_of_other_formulas": [{"formula": "AlGeTe", "space_group": "R-3m", "share_of_atoms": 0.75, "formation_energy_eV_per_atom": -0.33, "structure_is_by_analogy": true}, {"formula": "Al", "share_of_atoms": 0.25}], "energy_above_that_mixture_meV_per_atom": -1}, "notes_on_the_results": {"notes": ["No moments survive from a start with parallel spins.", "The band gap is direct, at Γ."]}, "run_times": {"relaxation_and_ground_state": ["r²SCAN+rVV10 single point, 3 runs (8 atoms): from 5 s (32 k-points) to 19 s (200 k-points) on 4 vCPUs, summing to 32 s.", "r²SCAN+rVV10 relaxation (8 atoms, 75 k-points, 4 steps): 10 s on 16 vCPUs (AMD EPYC).", "r²SCAN+rVV10 single point with band energies (8 atoms, 75 k-points, bands at 49 k-points): 9 s on 4 vCPUs (AMD EPYC 9R45).", "r²SCAN+rVV10 single point with band energies (8 atoms, 75 k-points, bands at 23 k-points): 4 s on 16 vCPUs (AMD EPYC).", "r²SCAN+rVV10+SOC single point with band energies (8 atoms, 32 k-points, bands at 9 k-points): 16 s on 4 vCPUs (Intel Xeon 6975P-C).", "r²SCAN+rVV10+SOC single point with band energies (8 atoms, 32 k-points, with a search for the band edges over many further k-points): 5 s on 16 vCPUs (AMD EPYC).", "Together these used 8.9 vCPU-minutes."]}}